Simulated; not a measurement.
{"formula": "FeRhPd", "space_group": "I4mm", "property": "Bader charges", "method": {"name": "r²SCAN, with Bader's analysis of the density", "program": "our DFT code", "known_error": "In our tests on over 100 crystals, our DFT code's and VASP's mean charges of an element differed by 0.01 e in the median, and by about 0.3 e at most, in perchlorates, where our DFT code's match a calculation with all the electrons."}, "notes": ["A Bader charge is not an oxidation state: in a salt it's usually smaller, and in an alloy it also counts how the atoms share the space.", "Our own script averages the atoms' charges, and gives any maximum of the density on a bond between two like atoms of a non-metal or metalloid to those atoms.", "Electrons between the atoms, as in an electride, count as an atom's unless the density has a maximum there.", "The remaining notes are on the crystal's structure and ground state.", "r²SCAN puts the magnetic metals Cr, Fe and Co too low in energy beside many of their compounds, so one that has been made can seem unstable, most of all where that element is among its competing phases.", "r²SCAN can give a metal moments that are too large, or that the real one lacks, and can choose the wrong order."], "caution": "The crystal's structure or ground state is in some doubt; see the notes after the results.", "values": {"mean_charges_e": {"Fe": 0.73, "Rh": -0.36, "Pd": -0.36}, "mean_basin_volumes_Å3": {"Fe": 10.1, "Rh": 15.8, "Pd": 16.0}}, "structure": {"cell": {"a": 2.811, "c": 10.613}, "sites": [["Fe", "2a", 0, 0, 0], ["Rh", "2a", 0, 0, 0.3518], ["Pd", "2a", 0, 0, 0.6636]], "relaxed_in": "r²SCAN", "starting_structure": "a calculated one from the Alexandria database"}, "ground_state": {"method": "r²SCAN", "program": "our DFT code", "energy_above_hull_meV_per_atom": 79, "magnetic_order": "ferromagnetic"}, "notes_on_the_results": {"notes": ["The remaining notes are on the crystal's structure and ground state.", "The ground state leaves out spin–orbit coupling, which is strong on Rh, and can change or remove the moments, and with them the order and any gap."]}, "run_times": {"this_property": ["Our DFT code, r²SCAN single point with Bader charges (3 atoms, 6,400 k-points, spin-polarised): 2.3 min on 4 vCPUs (Intel Xeon)."]}}